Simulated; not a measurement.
{"formula": "LaPrCu2O2S2", "space_group": "P4mm", "property": "refractive index and optical absorption", "method": {"name": "r²SCAN by independent particles, moved to HSE06's gap, without excitons, local fields, phonons or spin–orbit coupling", "program": "our DFT code", "known_error": "We have no test with 4f electrons held in the core, and in our tests on 54 other crystals with direct gaps over 1.2 eV, it missed the refractive index measured below the gap by 3% on average."}, "notes": ["The 4f electrons of Pr are held in the core, so every transition from or to them is missing, and the real crystal can absorb light below these onsets. r²SCAN misplaces the f levels of La, so the transitions from or to them are unreliable.", "The onsets share the error of HSE06's gap. In our tests on 80 compounds of Cu or Ag, HSE06 missed the measured gap by 0.35 eV on average, and was usually too narrow.", "The remaining notes are on the crystal's structure and ground state.", "Pr is calculated as trivalent, with its 4f electrons held in the core, so their moment and levels are left out. Its PAW file is pslibrary's, regenerated with an added f projector that was set by agreement with VASP.", "r²SCAN binds monovalent Cu in oxides too weakly against divalent Cu and the metal, by about 0.1 eV for each Cu atom in our test against measurement. So it makes Cu₂O unstable against CuO and Cu, though the real one is stable. Pr's filled 4f level can really lie above the anions' bands, and narrow the gap greatly.", "r²SCAN puts Cu's and Ag's filled d levels too high, so such a compound's gap is typically 0.6 to 1.1 eV too narrow, and can close."], "values": {"refractive_index_at_long_wavelengths": 2.48, "electronic_permittivity": 6.16, "refractive_index_at_589_nm": 2.62, "refractive_index_at_589_nm_by_polarisation": {"across c": 2.67, "along c": 2.52}, "birefringence_at_long_wavelengths": 0.114, "birefringence_at_589_nm": 0.154, "abbe_number": 13, "onset_of_direct_absorption_at_1_per_μm_eV": 2.99, "onset_above_band_gap_eV": 0.08, "onset_of_direct_absorption_at_10_per_μm_eV": 3.64, "direct_absorption_at_589_nm_per_μm": 0, "efficiency_of_an_ideal_solar_cell_0.5_μm_thick_by_direct_absorption_percent": 4.7}, "structure": {"cell": {"a": 3.97, "c": 8.508}, "sites": [["La", "1a", 0, 0, 0], ["Pr", "1b", 0.5, 0.5, 0.2958], ["Cu", "2c", 0.5, 0, 0.6454], ["O", "2c", 0.5, 0, 0.1482], ["S", "1a", 0, 0, 0.4851], ["S", "1b", 0.5, 0.5, 0.8044]], "relaxed_in": "r²SCAN", "starting_structure": "a calculated one from the Open Quantum Materials Database"}, "ground_state": {"method": "r²SCAN", "program": "our DFT code", "energy_above_hull_meV_per_atom": 3, "magnetic_order_without_4f_moments": "none"}, "notes_on_the_results": {"notes": ["Every transition is moved up by 0.82 eV, which makes the least direct gap 2.91 eV, as in HSE06. That is also its band gap.", "The transition across r²SCAN's least direct gap, at Γ, is weak: its Kane energy 2|p|²/m is 0.11 eV, as a mean over polarisations (0.17 across c and 0.00 along c). That is summed over the 2 transitions within about 0.03 eV of the lowest. The first transition at that point whose mean Kane energy is 1 eV or more lies 0.06 eV higher.", "Some polarisation reaches 1 per μm at 2.98 eV, and at 3.34 eV all of them do, a spread of 0.36 eV. By axis, it is first reached at 2.98 eV across c and 3.34 eV along c.", "Up to 10 eV, the mean ε₂, smoothed by 0.1 eV, has peaks of 7.0 at 4.7 eV and 9.5 at 7.8 eV.", "Sunlight (AM1.5G) offers 2.4 mA/cm² above the band gap of 2.91 eV, of which a film 500 nm thick on a mirror, with no reflection at its front, absorbs 2.0. With only the radiative loss of a perfect absorber with that gap, a film's efficiency would be 4.7%."]}, "run_times": {"this_property": ["Our DFT code, HSE06 single point with band energies (8 atoms, 64 k-points, bands at 1 k-point): 40 s on 16 vCPUs (Intel Xeon).", "Our DFT code, r²SCAN single point with independent-particle optics (8 atoms, 128 k-points, 87 bands, k·p interpolation between the k-points): 41 s on 4 vCPUs (Intel Xeon).", "Our DFT code, r²SCAN single point with independent-particle optics (8 atoms, 128 k-points, 1 k-point for the optics, 30 empty bands): 16 s on 4 vCPUs (Intel Xeon).", "Together these used 14 vCPU-minutes."]}}